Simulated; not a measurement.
{"formula": "NbO2", "space_group": "I4_1/a", "property": "the elastic constants, and the bulk, shear and Young's moduli", "method": {"name": "small strains, starting from the crystal as relaxed in LAK", "program": "VASP 6.6.1", "run_in": "LAK", "as_run": ["VASP strained the relaxed crystal, in LAK."], "in_general": "The cell is strained slightly along each independent direction, its atoms are relaxed, and the elastic constants are read from the stresses, in the ground state's own method and magnetic order. The moduli are Hill's means for a dense polycrystal at 0 K. They say how a perfect crystal gives at first, and nothing of when it yields or breaks. Our DFT code, VASP or ABINIT gives the forces and stresses, and our own scripts fit the constants to them. Outside our DFT code they also relax the atoms, and they correct VASP's stress for its cutoff."}, "notes": ["VASP strained the relaxed crystal, in LAK."], "values": {"bulk_modulus_in_GPa": 218, "shear_modulus_in_GPa": 90, "Young's_modulus_in_GPa": 236}, "structure": {"origin_choice": 2, "cell": {"a": 13.842, "c": 6.052}, "sites": [["Nb", "16f", 0.1137, 0.125, 0.473], ["Nb", "16f", 0.125, 0.3857, 0.2179], ["O", "16f", 0.0127, 0.3746, -0.0081], ["O", "16f", 0.0248, 0.3753, 0.5009], ["O", "16f", 0.1253, 0.0234, 0.7501], ["O", "16f", 0.1247, 0.0133, 0.2573]], "relaxed_in": "LAK", "starting_structure": "a measured one from the Crystallography Open Database"}, "notes_on_the_results": {"notes": ["Elastic constants in GPa (atoms relaxed under strains of about 1%, x along a and y in the plane of a and b): C₁₁ = 368, C₁₂ = 127, C₁₃ = 154, C₃₃ = 363, C₄₄ = 91.9, C₆₆ = 56.6, C₁₆ = 0.5.", "A polycrystal, by Hill's mean: bulk modulus 218 GPa, shear modulus 89.6 GPa, Young's modulus 236 GPa, Poisson's ratio 0.32."]}, "run_times": {"this_calculation": ["The learned potential PET-OMat, finite-difference Hessian to precondition DFT's relaxation, 5 runs (48 atoms): 15 to 22 s each on 4 vCPUs, summing to 91 s.", "VASP, LAK relaxation in a fixed cell for the elastic constants, 5 runs (48 atoms, 81 k-points): from 11 min (2 steps) to 2.3 h (7 steps) on 32 vCPUs, summing to 6.5 h.", "VASP, LAK single point for the elastic constants (48 atoms, 81 k-points): 23 min on 16 vCPUs (AMD EPYC).", "Together these used 216 vCPU-hours."]}}